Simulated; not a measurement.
{"formula": "Mn2Pd5Pt", "space_group": "Pbam", "property": "plasma frequency and Fermi velocity", "method": {"name": "r²SCAN", "program": "The DFT code and BoltzTraP2 26.3.1", "known_error": "In our tests on 28 metals, its plasma frequencies missed the measured ones by 13% in the median and were mostly too high, most of all in the magnets Fe and FeSn, at 1.7 and 2.6 times the measured."}, "notes": ["The sums over the Fermi surface are at 300 K, without spin–orbit coupling. The plasma frequency is Drude's, unscreened. All electrons are taken to have one mean free path λ, which isn't calculated. Correlations that make electrons heavier are left out.", "These are the figures of the magnetic order that is given, and can change much with that order.", "The remaining notes are on the crystal's structure and ground state.", "r²SCAN can give a metal moments that are too large, or that the real one lacks, and can choose the wrong order."], "caution": "Some of these results are doubtful; see the notes after them.", "structure": {"cell": {"a": 5.518, "b": 11.03, "c": 3.906}, "sites": [["Mn", "4g", 0.249, 0.3757, 0], ["Pd", "2b", 0, 0, 0.5], ["Pd", "4g", 0.2501, 0.6251, 0], ["Pd", "4h", 0.0009, 0.2502, 0.5], ["Pt", "2d", 0, 0.5, 0.5]], "relaxed_in": "r²SCAN", "starting_structure": "a calculated one from the Alexandria database"}, "values": {"plasma_frequency_eV": 5.47, "rms_fermi_velocity_1e5_m_per_s": 4.44, "resistivity_times_mean_free_path_1e-16_ohm_m2": 8.89, "lowest_plasma_frequency_eV": 5.4, "highest_plasma_frequency_eV": 5.53, "resistivity_times_mean_free_path_along_best_axis_1e-16_ohm_m2": 8.55, "resistivity_times_mean_free_path_along_worst_axis_1e-16_ohm_m2": 9.4, "spin_polarisation_of_current_percent": 24}, "ground_state": {"method": "r²SCAN", "program": "dft", "energy_above_hull_meV_per_atom": 2, "magnetic_order": "ferromagnetic"}, "notes_on_the_results": {"notes": ["The plasma frequency is 5.53 eV along a, 5.49 along b and 5.40 along c, with a root mean square of 5.47.", "The resistivity times λ is 8.55 × 10⁻¹⁶ Ω m² along a, 8.74 along b and 9.40 along c, with a harmonic mean of 8.89.", "The mean plasma frequency is 4.30 eV for the majority spin and 3.38 eV for the minority spin, which add in squares. In these sums the two spins have 0.31 and 0.55 states per eV and atom, with root-mean-square velocities of 5.80 and 3.43 × 10⁵ m/s. With one relaxation time, the current's spin polarisation is 24%, in favour of the majority spin.", "A check of the slopes at some points suggests that the interpolation makes the plasma frequency about 5% too low."]}, "run_times": {"this_property": ["r²SCAN single point with band energies, 123 runs (16 atoms, 420 k-points, spin-polarised): from 33 s to 2.5 min (both of those: bands at 242 k-points) on 16 vCPUs, summing to 2.0 h.", "BoltzTraP2, band interpolation and Boltzmann transport, 5 runs (16 atoms): from 15 s (23 bands, 64 irreducible k-points) to 59 s (24 bands, 2,652 irreducible k-points) on 4 vCPUs (Intel Xeon), summing to 2.3 min.", "BoltzTraP2, band interpolation and Boltzmann transport, 2 runs (16 atoms, 24 bands): 4.1 min (7,245 irreducible k-points) and 13 min (14,762 irreducible k-points) on 32 vCPUs.", "Together these used 41 vCPU-hours."]}}